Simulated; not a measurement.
{"formula": "Li3NbO4", "space_group": "P2/c", "property": "point defect", "of": {"defect": "O vacancy", "site": ["O", "4g", 0.257, 0.136, 0.0172]}, "method": {"name": "r²SCAN supercell at one k-point, searched from several starting structures in PBEsol, corrected for its size, and set against HSE06's band edges", "program": "VASP 6.6.1, with our DFT code for the band edges and the permittivity, and pydefect 0.10.1 for the correction", "known_error": "Seven anion vacancies' levels were 0.6 eV from measured ones on average; formation energies were 0.5 eV off for Schottky and Frenkel pairs, nearly all in halides, and a like calculation of neutral oxygen vacancies was 0.8 eV off."}, "notes": ["Charges from +2 to −2 were calculated, in a supercell of 96 atoms whose images lie 9.8 Å apart. There, at one mean-value k-point, away from Γ, VASP relaxed twelve defect structures with PBEsol, and then, with r²SCAN, the best at each charge that the defect held. A relaxation stops, often at its first step in the second functional, once it is predicted to gain under 4 meV more in the first or 8 meV in the second, and that gain is counted. One that runs out of steps may have up to 50 meV left. The size correction (after Kumagai and Oba) uses a static permittivity of 15 to 29 by axis. Of two sites it is on the one that is lowest at a charge of +2, by 0.09 eV in PBEsol. Its other charges were started only there, and on another site its levels may differ.", "The remaining notes are on the crystal's structure and ground state.", "In a wide-gap oxide of Ti, V, Nb, Ta, Mo or W, the gap in r²SCAN is typically 0 to 15% below the measured edge of absorption, by our tests."], "caution": "Some of these results are doubtful; see the notes after them.", "structure": {"cell": {"a": 5.11, "b": 6.009, "c": 5.109, "beta": 108.78}, "sites": [["Li", "2e", 0, 0.0884, 0.25], ["Li", "2e", 0, 0.6283, 0.25], ["Li", "2f", 0.5, 0.8713, 0.25], ["Nb", "2f", 0.5, 0.3416, 0.25], ["O", "4g", 0.257, 0.136, 0.0172], ["O", "4g", 0.2749, 0.3901, 0.4976]], "relaxed_in": "r²SCAN", "starting_structure": "a calculated one from the Open Quantum Materials Database"}, "values": {"host_band_gap_eV": 5.48, "stable_charges": null, "transition_levels": [{"charges": "+2/+1", "above_valence_band_eV": 3.82, "below_conduction_band_eV": 1.66}, {"charges": "+1/0", "above_valence_band_eV": null, "below_conduction_band_eV": null}], "formation_energy_with_fermi_level_at_valence_band_top_eV": {"+2": -5.71, "+1": -1.89, "0": null}, "formation_energy_with_fermi_level_in_mid_gap_eV": -0.23, "growth_for_these_energies": {"favours_the_defect": "most", "chemical_potentials_from_elements_at_0_K_eV": {"O": -4.26}, "in_equilibrium_with": ["solid Li₈Nb₂O₉ from the Materials Project", "solid LiNbO₂ from the Materials Project"]}, "opposite_growth": {"chemical_potentials_from_elements_at_0_K_eV": {"O": -1.1}, "in_equilibrium_with": ["O₂ gas at 1000 K and 1 bar"], "adds_to_formation_energy_eV": 3.16}, "unpaired_electrons": {"+2": 0, "+1": 1, "0": 0}, "capture_of_a_carrier": {"charge_before": 1, "captures": "hole", "zero_phonon_line_eV": 3.82, "relaxation_energy_eV": 1.39, "mean_phonon_energy_meV": 65, "huang_rhys_factor": 21.3, "classical_barrier_to_nonradiative_capture_eV": 1.06, "emission_peak_if_radiative_eV": 2.43, "emission_width_at_300_K_eV": 0.77}}, "ground_state": {"method": "r²SCAN", "program": "our DFT code", "energy_above_hull_meV_per_atom": 6, "magnetic_order": "none"}, "notes_on_the_results": {"notes": ["Aligned by the mean electrostatic potential, HSE06's valence-band top lies 0.76 eV below r²SCAN's, and its conduction-band bottom 0.40 eV above r²SCAN's, whose gap is 4.32 eV with the supercell's settings. Unless it is said below, a deep level stays put while those edges move, so its depth changes by that edge's shift.", "At a charge of +2, its nearest Nb (at first 1.88 Å away) moves about 0.45 Å outwards, and its 5 nearest Li (at first 2.06 to 2.13 Å away) move by 0.2 to 0.4 Å outwards. At a charge of +1, with one unpaired electron and 66% of the atoms' spin on one Nb, its nearest Nb (at first 1.88 Å away) moves about 0.25 Å outwards, and its 5 nearest Li (at first 2.06 to 2.13 Å away) move by 0.1 to 0.3 Å outwards. At a charge of −1, with one unpaired electron and 58% of the atoms' spin on one Nb, its nearest Nb (at first 1.88 Å away) moves about 0.25 Å outwards, and its 5 nearest Li (at first 2.06 to 2.13 Å away) move by 0.1 to 0.3 Å outwards.", "At a charge of +1 the defect can capture a hole from the valence-band top, which frees 3.82 eV. The atoms then move, by 2.6 amu^½ Å in mass-weighted distance, and give 1.39 eV to phonons, so the emission peaks at 2.43 eV. Of that relaxation, 0.44 eV is the correction for the cell's size, mostly for the ions' polarisation beyond it. The motion and its forces are only those within the cell. By the forces that set off that motion, the phonons' mean energy is 65 meV, and so the Huang–Rhys factor is 21. That makes the band 0.71 eV wide at half its height in the cold, and 0.77 eV at 300 K. The two states' parabolas cross 1.1 eV up, which is the classical barrier to capture without light. Any error in HSE06's gap passes into these energies. Stiff modes rule the phonons' mean energy, so the Huang–Rhys factor is a lower bound. The hole is taken from its band's edge, though by this method it first traps itself in this crystal, by 0.72 eV, which would lower the zero-phonon line by as much. In our tests in GaN, this method's emission peaks were 0.15 to 0.9 eV too low.", "At a charge of −1, but for the move of the conduction-band bottom to HSE06's, electrons are bound hardly more deeply than in the perfect crystal, if at all, and may lie on the host. So that charge isn't counted. The closed shell at a charge of 0 came out unstable beside a stable open one, from whose structure it wasn't started. So a lower form or spin of it may have been missed, and its energy and levels aren't settled. Whether a charge more negative than 0 is stable isn't known, since that turns on an energy that this method can't give.", "These numbers aren't settled, and are only for information. The charges that came out stable are +2, +1 and −1. With the Fermi level at the valence-band top, the formation energy came out at 2.55 eV at a charge of 0, 6.72 eV at −1 and 12.61 eV at −2. Counted from the valence-band top, the runs put the level (+1/−1) at 4.30 eV.", "O₂ is taken as no richer than at 1000 K and 1 bar, and all else is at 0 K. With the Fermi level less than 2.85 eV above the valence-band top its energy is below zero, so it would form until it had pushed the Fermi level back.", "Its structure at a charge of 0 isn't described here, and may differ by bonds that are broken or made. In such a compound of Nb, HSE06's gap may be too wide as well as too narrow, and the levels' depths err with it. The edges' error also passes into the formation energies of charged states, and of those with a shallow or localised carrier.", "The remaining notes are on the crystal's structure and ground state.", "The crystal lies 6 meV per atom above another structure of this formula, a measured one (COD 2009724) in space group I-43m."]}, "run_times": {"this_property": ["Our DFT code, r²SCAN single point (16 atoms, 60 k-points): 5 s on 4 vCPUs (Intel Xeon).", "Our DFT code, HSE06 single point with band energies (16 atoms, 45 k-points, bands at 6 k-points): 29 s on 16 vCPUs (AMD EPYC).", "Our DFT code, r²SCAN single point with band energies (16 atoms, 144 k-points, bands at 4 k-points): 9 s on 4 vCPUs (Intel Xeon).", "Our DFT code, r²SCAN DFPT Γ-point phonons, permittivity and Born charges with their ground state (16 atoms, 60 k-points, further k-points of its own for the field's response): 24 s on 16 vCPUs (AMD EPYC).", "pydefect, finite-size charge corrections, 16 runs: 1 to 3 s each on 4 vCPUs, summing to 34 s.", "Its runs, timed or not, include those on the perfect crystal, and any on an element, but not those behind its hull of competing phases."]}}